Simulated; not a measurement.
{"formula": "Lu2Cu2O2SeS", "space_group": "P4mm", "property": "Bader charges", "method": {"name": "r²SCAN, with Bader's analysis of the density", "program": "our DFT code", "known_error": "In our tests on over 100 crystals, our DFT code's and VASP's mean charges of an element differed by 0.01 e in the median, and by about 0.3 e at most, in perchlorates, where our DFT code's match a calculation with all the electrons."}, "notes": ["A Bader charge is not an oxidation state: in a salt it's usually smaller, and in an alloy it also counts how the atoms share the space.", "Our own script averages the atoms' charges, and gives any maximum of the density on a bond between two like atoms of a non-metal or metalloid to those atoms.", "The remaining notes are on the crystal's structure and ground state.", "r²SCAN puts Cu's and Ag's filled d levels too high, so such a compound's gap is typically 0.6 to 1.1 eV too narrow, and can close."], "structure": {"cell": {"a": 3.775, "c": 8.515}, "sites": [["Lu", "1a", 0, 0, 0], ["Lu", "1b", 0.5, 0.5, 0.2583], ["Cu", "2c", 0.5, 0, 0.6529], ["O", "2c", 0.5, 0, 0.129], ["Se", "1a", 0, 0, 0.4531], ["S", "1b", 0.5, 0.5, 0.8181]], "relaxed_in": "r²SCAN", "starting_structure": "a calculated one from the Open Quantum Materials Database"}, "values": {"mean_charges_e": {"Lu": 2.13, "Cu": 0.39, "O": -1.4, "Se": -1.09, "S": -1.15}, "mean_basin_volumes_Å3": {"Lu": 12.8, "Cu": 12.5, "O": 11.8, "Se": 25.8, "S": 21.6}}, "ground_state": {"method": "r²SCAN", "program": "our DFT code", "energy_above_hull_meV_per_atom": 69, "magnetic_order": "none"}, "run_times": {"this_property": ["Our DFT code, r²SCAN single point with Bader charges (8 atoms, 294 k-points): 24 s on 4 vCPUs (Intel Xeon)."]}}